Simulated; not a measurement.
{"formula": "Ba3BiO6", "space_group": "P2_1/c", "property": "surface energy and work function", "of": {"face": "(1 0 -1)", "termination": "O, with O at 0.59 Å and O at 1.39 Å beneath it as cut"}, "method": {"name": "r²SCAN on a slab", "program": "dft", "known_error": "In our r²SCAN tests on four faces of Fe and Ni, work functions were 0.25 to 1.0 eV too low, and Fe's mean surface energy matched measurement; other magnets' are untested."}, "notes": ["The slab was started in the crystal's magnetic order, and no other was tried at the face.", "The surface stress is rough: in our test on one face of a metal, it went from 0.8 to 1.9 N/m with the mesh and the thickness.", "The cut isn't flat, but goes round some atoms.", "The cut breaks 13.7 Ba–O (2.68 to 3.36 Å) and 6.8 Bi–O (2.10 to 2.12 Å) bonds per nm², for the two new faces together.", "The slab is bare and stoichiometric. A learned potential (PET-OMat) chose its cut and starting positions, from which r²SCAN relaxed it, with its middle held. A reconstruction may have been missed, and no other thickness was tried.", "The values leave out spin–orbit coupling.", "The remaining notes are on the crystal's structure and ground state.", "r²SCAN can give a metal moments that are too large, or that the real one lacks, and can choose the wrong order."], "caution": "Some of these results are doubtful; see the notes after them.", "structure": {"cell": {"a": 6.299, "b": 6.513, "c": 10.95, "beta": 125.03}, "sites": [["Ba", "2a", 0, 0, 0], ["Ba", "4e", 0.2613, 0.044, 0.7459], ["Bi", "2d", 0.5, 0, 0.5], ["O", "4e", 0.1753, 0.053, 0.2792], ["O", "4e", 0.2745, 0.6803, 0.0434], ["O", "4e", 0.3908, 0.2374, 0.0664]], "relaxed_in": "r²SCAN", "starting_structure": "a calculated one from the Alexandria database", "slab": {"atoms": 40, "thickness_A": 12.6, "surface_cell": {"a": 6.51, "b": 8.97, "gamma": 90.0}}}, "values": {"surface_energy_J_per_m2": 0.28, "work_function_eV": null, "tensile_surface_stress_averaged_over_directions_N_per_m": 0.1, "outer_atoms_move_out_from_slab_middle_A": {"O": -0.62}}, "ground_state": {"method": "r²SCAN", "program": "dft", "energy_above_hull_meV_per_atom": 70, "magnetic_order": "ferromagnetic", "kind_of_order_is_decided_in_this_method": false}, "notes_on_the_results": {"notes": ["The crystal has next to no gap, but the slab has one of 0.65 eV, and its Fermi level is taken at the middle of that. So its levels are unreliable, and aren't given as values.", "By its gap, even the slab's middle seems to have lost the crystal's carriers. So the surface energy and stress may depend on the slab's thickness, and needn't be a thick crystal's.", "Relaxing forms new O–O bonds of 1.33 Å.", "It moves O atoms by up to 1.4 Å, so the values are of a face that has rearranged, and may no longer end as it was cut.", "The atoms of so soft a crystal can stay where the learned potential left them, with forces under the limit, so the outer atoms' moves are unsure.", "The remaining notes are on the crystal's structure and ground state.", "The magnetic order is undecided, since the lowest states are too close to rank with confidence.", "The crystal's carriers and moments are those of holes in its anions' p bands. A functional without exact exchange spreads such holes too far, and so can a hybrid on the same symmetric structure. A real crystal would probably trap them, on single anions or in bonds between two, and not be a magnetic metal."]}, "run_times": {"this_property": ["The learned potential PET-OMat, first guess at the structure, which DFT may not use (20 atoms): 14 s on 4 vCPUs (AMD EPYC).", "The learned potential PET-OMat, screening and relaxations of candidate slabs, 3 runs (at most 96 atoms): from 91 s (1 face) to 12 min (14 faces) on 16 vCPUs (AMD EPYC), summing to 16 min.", "r²SCAN relaxation in a fixed cell, 3 runs (40 atoms, 30 k-points, spin-polarised, cell with vacuum): from 3.5 min (7 steps) to 6.9 min (11 steps) on 16 vCPUs, summing to 14 min.", "r²SCAN relaxation in a fixed cell (40 atoms, 36 k-points, spin-polarised, cell with vacuum, 8 steps): 13 s on one H100 GPU.", "r²SCAN single point, 6 runs (spin-polarised): from 79 s (20 atoms, 693 k-points) to 5.6 min (40 atoms, 63 k-points, cell with vacuum) on 16 vCPUs, summing to 20 min.", "r²SCAN single point (20 atoms, 648 k-points, spin-polarised): 5 s on one H100 GPU.", "r²SCAN single point with band energies (40 atoms, 63 k-points, bands at 16 k-points, spin-polarised, cell with vacuum): 6.0 min on 16 vCPUs (Intel Xeon).", "Together these used 15 vCPU-hours and 18 s of an H100.", "These runs were for 4 cuts of its faces together."]}}